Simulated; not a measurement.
{"formula": "Sr2MoO4", "space_group": "Pbca", "property": "electronic permittivity and Born charges", "method": {"name": "HSE06 perturbation theory, with the ions held, on the structure from r²SCAN+U (U = 2.7 eV on Mo), in its magnetic order", "program": "dft", "known_error": "In our tests of HSE06 on 15 magnetic insulators, beside four in which it gave no value or didn't finish, the electronic permittivity was typically 6% from the measured one, and no crystal's mean error was much over 10%, except in two compounds of Eu, whose values were 20 and 51% too high, but no tested crystal had a moment on a 4d or 5d metal."}, "notes": ["The indices and the reflectance, at normal incidence, hold well below the gap and above the vibrations, and the polarisability is by Clausius and Mossotti's relation. A single permittivity is a mean over directions, and the single index and the reflectance follow from the mean electronic permittivity. The principal indices are listed lowest first, and the birefringence is their spread.", "Tensors have x along a and y in the plane of a and b, and a Born tensor is that of the atom at its site's listed position, with a row for each direction of the field. An element's sites are numbered in the structure's order.", "The structure's stability wasn't tested in HSE06.", "The remaining notes are on the crystal's structure and ground state.", "The crystal's structure is within 0.1 Å of space group Cmce.", "The gap in r²SCAN+U may be too narrow, but a U on Mo or W can also open a gap in a crystal that is really a metal.", "r²SCAN+U can choose the wrong magnetic order, or give one to a crystal that really has none."], "caution": "Some of these results are doubtful; see the notes after them.", "values": {"electronic_permittivity": 4.72, "refractive_index": 2.17, "principal_refractive_indices": [2.064, 2.218, 2.233], "birefringence": 0.169, "reflectance_below_the_gap": 0.137, "electronic_polarisability_Å3_per_formula_unit": 13.4, "electronic_permittivity_tensor": [[4.92, 0, 0], [0, 4.26, 0], [0, 0, 4.99]], "born_charges_e": [{"site": "Sr", "mean": 2.54, "tensor": [[2.43, 0, 0.06], [0.01, 2.76, 0.08], [-0.05, -0.03, 2.42]]}, {"site": "Mo", "mean": 5.23, "tensor": [[5.29, -0.23, 1.23], [-0.06, 4.87, 0.27], [1.25, 0.06, 5.52]]}, {"site": "O1", "mean": -2.51, "tensor": [[-1.81, -0.01, -0.18], [0, -3.82, 0.05], [-0.18, 0.14, -1.88]]}, {"site": "O2", "mean": -2.65, "tensor": [[-3.26, -0.11, -1.74], [-0.03, -1.38, -0.01], [-1.67, -0.1, -3.3]]}]}, "structure": {"cell": {"a": 5.646, "b": 12.471, "c": 5.756}, "sites": [["Sr", "8c", -0.0004, 0.1442, 0.4887], ["Mo", "4a", 0, 0, 0], ["O", "8c", -0.0011, 0.6621, 0.4638], ["O", "8c", 0.2452, 0.5112, 0.7448]], "relaxed_in": "r²SCAN+U (U = 2.7 eV on Mo)", "starting_structure": "a calculated one from the Alexandria database"}, "ground_state": {"method": "r²SCAN+U", "program": "dft", "energy_above_hull_meV_per_atom": 0, "magnetic_order": "antiferromagnetic"}, "notes_on_the_results": {"notes": ["Where the gap without exact exchange is narrow or closed, as it is here, HSE06's electronic permittivity can be far off.", "The remaining notes are on the crystal's structure and ground state.", "Against the structure on which the magnetic orders were first compared, the lowest one's relaxation strains the crystal by up to 1.9% and shifts atoms by up to 0.06 Å."]}, "run_times": {"this_property": ["HSE06 single point (28 atoms, 18 k-points, spin-polarised): 12 min on 16 vCPUs (AMD EPYC).", "HSE06 DFPT permittivity and Born charges with their ground state (28 atoms, 18 k-points, spin-polarised): 48 min on 32 vCPUs (AMD EPYC).", "Together these used 29 vCPU-hours."]}}